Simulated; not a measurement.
{"formula": "NiP3", "space_group": "Im-3", "property": "orbital make-up of the electronic states", "method": {"name": "r²SCAN, with Löwdin's projections of the states", "program": "our DFT code", "known_error": "In our tests on 61 crystals, our DFT code and VASP agreed within 0.05 eV on a centre and 1 point on a share nine times in ten, but another choice of orbitals often changes a share by 10 to 60% of itself, and typically moves a centre by 0.1 eV, or by 0.3 for an early metal's d and 0.7 for a metal's p."}, "notes": ["Our DFT code projects the states on free atoms' orbitals, made orthogonal by Löwdin's method, and our own script averages over energy, so counts and shares are approximate.", "A shell's centre is the mean energy of the middle 80% of its filled states, over all its element's atoms, and its marks are the means around their 10% and 90% points. Its count includes its share of the bonds, so a formally empty shell has one too.", "Energies are from the Fermi level, and states are counted down to −12 eV, or −17 for P 3p. A shell may have gaps between its marks, so its centre is a mean and needn't be a level. Weight in a distant band can pull a mark far out, and the centre too.", "Densities of states are of both spins, and are converged to about 5%, except beside narrow peaks and in dips. Those at the Fermi level are averaged over about 0.1 eV, so beside a steep edge they take in its tail.", "The rest of the states lies in shells that aren't named, such as most elements' outer s, or in no orbital, as between the atoms. Most metals' empty p shells aren't projected on, so their neighbours' counts and shares take in part of that weight."], "values": {"filled_shells": {"Ni 3d": {"electrons_per_atom": 8.7, "centre_eV": -3.4, "lower_mark_eV": -5.3, "upper_mark_eV": -2.1}, "P 3p": {"electrons_per_atom": 3.4, "centre_eV": -5.04, "lower_mark_eV": -10.5, "upper_mark_eV": -1.9}}, "states_at_the_fermi_level_per_eV_per_atom": 0.48, "mean_states_per_eV_per_atom_in_ranges_from_the_fermi_level": {"−1.5 to 0 eV": 0.22, "−0.3 to 0 eV": 0.46, "0 to 0.3 eV": 0.45, "0 to 1.5 eV": 0.35}, "shares_at_the_fermi_level_percent": {"P 3p": 45, "Ni 3d": 37, "the rest": 18}, "states_at_the_fermi_level_per_eV_per_atom_of_its_element": {"Ni 3d": 0.72, "P 3p": 0.29}}, "structure": {"cell": {"a": 7.795}, "sites": [["Ni", "8c", 0.25, 0.25, 0.25], ["P", "24g", 0, 0.1425, 0.3558]], "relaxed_in": "r²SCAN", "starting_structure": "a measured one from the Crystallography Open Database"}, "ground_state": {"method": "r²SCAN", "program": "our DFT code", "energy_above_hull_meV_per_atom": 0, "magnetic_order": "none"}, "notes_on_the_results": {"notes": ["Within 1.5 eV of the Fermi level the density of states, per eV and atom and averaged over about 0.1 eV, is highest (0.48) at −0.30 eV. It stays above half of that from −0.53 to +0.42 eV. Within 1.5 eV of the Fermi level it is lowest (0.038) at −0.90 eV."]}, "run_times": {"this_property": ["Our DFT code, r²SCAN single point with density of states (16 atoms, 7×7×7 k-mesh, 12×12×12 k-mesh for the density of states): 9 s on 16 vCPUs (AMD EPYC)."]}}